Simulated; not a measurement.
{"formula": "RbNa(SH)2", "space_group": "I4/m", "property": "relaxed structure and formation energy", "method": {"name": "r²SCAN", "program": "dft", "known_error": "On compounds other than oxides and halides in our tests, it missed measured formation enthalpies by 0.06 eV per atom and volumes by 1.6% on average. Its competing phases and elements may have used any of our builds. Put on one zero, their energies agreed within 0.13 meV per atom in nine of ten, but about one magnetic run in fifty ended in another state."}, "notes": ["A learned potential took the relaxation's first steps, and DFT finished it. No distortion of lower symmetry was looked for, except any that an order of spins or orbitals brings, so the crystal may be unstable against one.", "The hull is built from a list of measured and predicted phases of these elements, in the same method. Most of those were relaxed by a learned potential and then loosely by DFT, which in a few left the potential's cell as it was.", "The formation energy leaves out zero-point energy, which matters with so much hydrogen.", "The formation energy is relative to bcc Rb, bcc Na, H₂ molecules and orthorhombic S₈.", "Our list of phases has no other structure of this formula, so none was compared.", "The gap in r²SCAN is typically 20 to 30% too narrow, by our tests."], "values": {"formation_energy_eV_per_atom": -0.848, "energy_above_hull_meV_per_atom": 11, "cohesive_energy_eV_per_atom": 2.92, "band_gap_eV": 3.93, "gap_is_direct": false, "least_direct_gap_eV": 4.0, "density_g_per_cm3": 2.29, "volume_Å3_per_atom": 21.14, "magnetic_order": "none", "dimensions_of_bonding": 3, "is_polar": false, "nearest_neighbours_Å": {"H–S": 1.35, "Na–S": 2.77, "Rb–S": 3.52}, "neighbours": {"Rb": "8 S (4 at 3.52 and 4 at 3.64 Å) [RbS₈ square antiprism]", "Na": "4 S at 2.77 Å [NaS₄, with angles of 84 and 124°]", "H": "1 S at 1.35 Å, facing 1 S at 2.77 Å (S–H···S 173°)", "S": "1 H at 1.35 Å, 2 Na at 2.77 Å (Na–S–Na 96°) and 4 Rb (2 at 3.52 and 2 at 3.64 Å)"}, "shortest_distances_of_other_pairs_Å": {"Rb–Rb": 3.87, "Rb–Na": 3.92}, "lowest_mixture_of_other_formulas": [{"formula": "NaSH", "space_group": "P2_1/m", "share_of_atoms": 0.5, "formation_energy_eV_per_atom": -0.812, "structure_is_from": "the Materials Project"}, {"formula": "RbSH", "space_group": "P2_1/m", "share_of_atoms": 0.5, "formation_energy_eV_per_atom": -0.905, "structure_is_from": "the Materials Project"}], "energy_above_that_mixture_meV_per_atom": 11}, "structure": {"cell": {"a": 7.846, "c": 8.244}, "sites": [["Rb", "4e", 0, 0, 0.2345], ["Na", "4d", 0, 0.5, 0.25], ["H", "8h", 0.2679, 0.3269, 0], ["S", "8h", 0.1684, 0.665, 0]], "relaxed_in": "r²SCAN", "before_relaxation": {"source": "a calculated one, made by putting other elements into a structure from the Materials Project or the Crystallography Open Database and relaxing it with the learned potential PET-OMat", "space_group": "I4/m", "cell": {"a": 7.898, "c": 8.464}, "sites": [["Rb", "4e", 0, 0, 0.2309], ["Na", "4d", 0, 0.5, 0.25], ["H", "8h", 0.2733, 0.3272, 0], ["S", "8h", 0.1669, 0.6645, 0]]}}, "notes_on_the_results": {"notes": ["Through its 4 S, Na shares edges with 2 Na. That count leaves out Rb.", "No moments survive from a start with parallel spins.", "The band gap is indirect, from the zone-boundary point k = (0, 0, 1) to Γ. The least direct gap lies at Γ. Here k is in the reciprocal axes of the conventional cell."]}, "run_times": {"relaxation_and_ground_state": ["r²SCAN single point, 2 runs (12 atoms): 13 s (192 k-points) and 15 s (32 k-points, spin-polarised) on 4 vCPUs (Intel Xeon).", "r²SCAN relaxation (12 atoms, 32 k-points, 6 steps): 19 s on 4 vCPUs (Intel Xeon).", "r²SCAN single point with band energies, 2 runs (12 atoms, 32 k-points): 8 s (bands at 6 k-points) and 14 s (bands at 41 k-points) on 4 vCPUs (Intel Xeon).", "Together these used 4.6 vCPU-minutes."]}}